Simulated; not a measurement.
{"material": "rutile TiO₂ with 1 Al for Ti and 1 F for O in 16 formula units, in the lowest arrangement found, stress-free", "wanted": "its energy against competing phases", "series": ["rutile TiO₂ with 1 Al for Ti in 16 formula units, made neutral, in the lowest arrangement found, stress-free: what makes it neutral changes", "rutile TiO₂ with n times 1 Al for Ti and 1 F for O, in the lowest arrangement found, stress-free: the share changes", "rutile TiO₂ with 1 M for Ti and 1 F for O in 16 formula units, in the lowest arrangement found, stress-free: M changes"], "method": "Plane-wave PAW DFT in VASP 6.6.1 (a patched build, r10), at 0 K and without spin, in a neutral periodic cell, Ti₁₅AlO₃₁F. It has a cutoff of 600 eV, mostly the GW potentials, a correction for Pulay stress, and 8 k-points, moved a quarter of a step off Γ. The learned potential PET-MAD relaxed all 8 distinct arrangements of the added and missing atoms. It then searched for distortions from 178 shaken starts, and PBEsol relaxed its lowest 6 minima and went on from the lowest. The arrangements had two searches, of which the second and longer favoured symmetric ones, and replaced the first only if PBEsol put it 3 meV per formula unit lower. Each functional relaxed the atoms and the lattice itself, and went on downhill wherever a vibration at Γ was unstable, alone or with a strain, whose stiffness was taken from the learned potential. So only distortions with this cell's period were tried. Each other phase has its own search and relaxations, in a cell and on a k-mesh of its own. The α-PbO₂-type and brookite cells had no test of their vibrations in DFT. HSE06's energies are for the r²SCAN+rVV10 structures, as PBEsol's on a fine k-mesh plus the hybrid's change from it on a coarse one.", "definitions": "A formula unit is that of the undoped host, TiO₂, with its share of any added or missing atoms. Energies have no zero-point or thermal part, and no surfaces. A cell's framework is the bonds of the cations on Ti's sites, up to 1.3 times each one's mean length. The cell counts as its phase while it keeps most of the ideal framework's bonds, gains few others, and keeps roughly its shape, so it may be tilted, distorted, or rebuilt around a dopant. Coordinations are Hoppe's effective ones.", "known_errors": ["Against measurements, where the first method is judged by marks that were set beforehand.", "The enthalpy from undoped rutile to anatase, brookite and α-PbO₂-type TiO₂, in r²SCAN+rVV10, PBEsol, the LDA and HSE06: 3 changes are off by 169%, 287%, 240% and 305% of their mean size (mark 50%); the sign is right in 0, 0, 0 and 0 of 3 (mark 100%). That misses.", "Every method here puts undoped anatase, brookite and α-PbO₂-type TiO₂ below rutile, though all three are measured to lie above it.", "In four cases, finer k-meshes moved these energies by up to 1.5 meV per formula unit (6% of that difference), and HSE06's by up to 4 meV (1% of that one).", "A doped cell is one arrangement, and not an average over them. So the arrangement, and the cell's shape, can decide the sign of a change, and of a trend with the share.", "The learned potential slightly favours polar forms. Of the first 135 cells that were searched again from another seed, two ended lower, by 1 and 4 meV per formula unit. "], "the anatase phase's energy over the rutile one's, in meV per formula unit": {"r²SCAN+rVV10": 13.6, "PBEsol": -43.4, "LDA": -15.4, "HSE06": -72.3, "methods_agree_on_the_sign": "no"}, "the α-PbO₂-type phase's energy over the rutile one's, in meV per formula unit": {"r²SCAN+rVV10": -16.3, "PBEsol": -11.9, "LDA": -19.0, "HSE06": 2.1, "methods_agree_on_the_sign": "no"}, "the brookite phase's energy over the rutile one's, in meV per formula unit": {"r²SCAN+rVV10": -10.4, "PBEsol": -34.2, "LDA": -24.9, "HSE06": -34.8, "methods_agree_on_the_sign": "yes"}, "changes": {"from": "rutile TiO₂, stress-free", "the anatase phase's energy over the rutile one's, in meV per formula unit": {"r²SCAN+rVV10": 17.9, "PBEsol": 19.4, "LDA": 19.2, "HSE06": 19.0, "methods_agree_on_the_sign": "yes"}, "the α-PbO₂-type phase's energy over the rutile one's, in meV per formula unit": {"r²SCAN+rVV10": 10.3, "PBEsol": 10.5, "LDA": 9.5, "HSE06": 8.3, "methods_agree_on_the_sign": "yes"}, "the brookite phase's energy over the rutile one's, in meV per formula unit": {"r²SCAN+rVV10": 5.3, "PBEsol": 7.1, "LDA": 6.5, "HSE06": 6.0, "methods_agree_on_the_sign": "yes"}}, "each_phase_in_r²SCAN+rVV10": {"rutile": {"space_group": "Cm", "a_b_c_A": [4.577, 4.577, 2.946], "volume_per_formula_unit_A3": 30.86, "mean_bond_A_and_coordination": {"Ti": [1.948, 5.9], "Al": [1.9, 6.0]}, "framework's_bonds": {"ideal": 96, "lost": 0, "new": 0}, "largest_shift_from_an_ideal_site_A": 0.19, "HSE06_gap_eV": 3.47}, "anatase": {"space_group": "Pm", "a_b_c_A": [3.771, 3.768, 9.502], "volume_per_formula_unit_A3": 33.75, "mean_bond_A_and_coordination": {"Ti": [1.941, 5.9], "Al": [1.887, 6.0]}, "framework's_bonds": {"ideal": 96, "lost": 0, "new": 0}, "largest_shift_from_an_ideal_site_A": 0.17, "HSE06_gap_eV": 3.72}, "α-PbO₂-type": {"space_group": "P1", "a_b_c_A": [4.524, 5.486, 4.88], "volume_per_formula_unit_A3": 30.28, "mean_bond_A_and_coordination": {"Ti": [1.937, 5.5], "Al": [1.896, 6.0]}, "framework's_bonds": {"ideal": 96, "lost": 0, "new": 0}, "largest_shift_from_an_ideal_site_A": 0.14, "HSE06_gap_eV": 4.25}, "brookite": {"space_group": "P1", "a_b_c_A": [9.146, 5.431, 5.112], "volume_per_formula_unit_A3": 31.74, "mean_bond_A_and_coordination": {"Ti": [1.939, 5.7], "Al": [1.893, 6.0]}, "framework's_bonds": {"ideal": 96, "lost": 0, "new": 0}, "largest_shift_from_an_ideal_site_A": 0.13, "HSE06_gap_eV": 3.98}}, "run_times": ["a search with the learned potential PET-MAD, 4 runs (48 atoms): 225 to 306 s each on 16 vCPUs (AMD EPYC).", "a search with the learned potential PET-MAD, 4 runs (48 atoms): 207 to 385 s each on 32 vCPUs (AMD EPYC).", "PBEsol relaxation in VASP, 22 runs (48 atoms): 137 to 1,269 s each on 32 vCPUs (AMD EPYC, Intel Xeon).", "PBEsol forces on displaced atoms in VASP, 21 runs (48 atoms): 910 to 3,894 s each on 32 vCPUs (AMD EPYC, Intel Xeon).", "r²SCAN+rVV10 relaxation in VASP, 5 runs (48 atoms): 389 to 2,553 s each on 32 vCPUs (AMD EPYC).", "PBEsol permittivity and Born charges by perturbation theory in VASP, 3 runs (48 atoms): 1,718 to 3,298 s each on 32 vCPUs (AMD EPYC).", "r²SCAN+rVV10 forces on displaced atoms in VASP, 11 runs (48 atoms): 724 to 2,290 s each on 32 vCPUs (AMD EPYC, Intel Xeon).", "r²SCAN+rVV10 relaxation under constant forces in VASP, 5 runs (48 atoms): 1,894 to 3,529 s each on 32 vCPUs (AMD EPYC, Intel Xeon).", "r²SCAN+rVV10 levels on a fine mesh in VASP (48 atoms): 1,208 s on 32 vCPUs (AMD EPYC).", "PBEsol relaxation under constant forces in VASP, 4 runs (48 atoms): 250 to 1,334 s each on 32 vCPUs (AMD EPYC, Intel Xeon).", "PBEsol levels on a fine mesh in VASP, 5 runs (48 atoms): 450 to 937 s each on 32 vCPUs (AMD EPYC, Intel Xeon).", "LDA relaxation in VASP, 4 runs (48 atoms): 207 to 814 s each on 32 vCPUs (AMD EPYC).", "LDA forces on displaced atoms in VASP, 9 runs (48 atoms): 218 to 1,777 s each on 32 vCPUs (AMD EPYC, Intel Xeon).", "LDA permittivity and Born charges by perturbation theory in VASP (48 atoms): 3,213 s on 32 vCPUs (AMD EPYC).", "LDA relaxation under constant forces in VASP, 2 runs (48 atoms): 839 to 1,006 s each on 32 vCPUs (AMD EPYC).", "LDA levels on a fine mesh in VASP (48 atoms): 1,155 s on 32 vCPUs (AMD EPYC).", "HSE06 single point in VASP, 4 runs (48 atoms): 1,136 to 2,051 s each on 32 vCPUs (AMD EPYC, Intel Xeon).", "dielectric-dependent hybrid single point in VASP (48 atoms): 1,738 s on 32 vCPUs (Intel Xeon)."]}